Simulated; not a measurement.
{"formula": "GeO2", "space_group": "P3_121", "property": "relaxed structure and ground state", "method": {"name": "vdW-DF2", "program": "VASP 6.6.1", "in_general": "The crystal is relaxed with density functional theory in VASP, a plane-wave PAW code, using vdW-DF2, a nonlocal van der Waals functional, with spin. DFT starts from a learned potential's guess (PET-MAD or PET-OMat) where that lies near the starting structure, and from the starting structure too where the guess goes far. A few collinear magnetic orders are tried wherever a moment survives, and the relaxation keeps the starting symmetry unless such an order lowers it. All this is at 0 K, for perfectly ordered crystals, without zero-point energy, spin–orbit coupling or a Hubbard U. VASP gives the energies, forces and stresses, and our own optimiser moves the atoms and the cell, with the stress corrected for the finite cutoff."}, "values": {"volume_Å3_per_atom": 14.59, "density_g_per_cm3": 3.97, "formation_energy_eV_per_atom": -1.63, "band_gap_eV": 2.63, "least_direct_gap_eV": 2.69, "magnetic_order": "none"}, "structure": {"cell": {"a": 5.096, "c": 5.838}, "sites": [["Ge", "3a", 0.4496, 0, "1/3"], ["O", "6c", 0.0859, 0.6936, 0.42]], "relaxed_in": "vdW-DF2", "starting_structure": "a measured one from the Crystallography Open Database", "before_relaxation": {"space_group": "P3_121", "cell": {"a": 4.989, "c": 5.653}, "sites": [["Ge", "3a", 0.4512, 0, "1/3"], ["O", "6c", 0.0952, 0.6978, 0.4238]]}}, "measured": ["Measured at 298 K: a = 4.989 Å and c = 5.653 Å (Lignie et al., Journal of Applied Crystallography, 2012; COD 2300365). The relaxed volume is 7.8% larger. In the measured cell, the relaxed fractional coordinates put every atom within 0.05 Å of its measured place."], "notes_on_the_results": {"notes": ["Relaxed GeO₂: space group P3_121, 9 atoms in the primitive cell, 14.59 Å³ per atom, 3.97 g/cm³", "Neighbours: Ge has 4 O (2 at 1.80 and 2 at 1.81 Å) [GeO₄ tetrahedron, angles 106 to 114°]. O has 2 Ge at 1.80 and 1.81 Å (128° apart). The shortest Ge–Ge distance is 3.24 Å.", "Formation energy: −1.630 eV per atom, from Ge (space group Fd-3m) and O₂ molecules.", "Magnetism: no moments survive from a start with parallel spins.", "Band gap (vdW-DF2): 2.63 eV, indirect, from K to Γ. The least direct gap is 2.69 eV, at Γ."]}, "run_times": {"this_calculation": ["VASP, vdW-DF2 single point, 2 runs (9 atoms): 35 s (48 k-points, spin-polarised, light settings) and 57 s (144 k-points) on 16 vCPUs (AMD EPYC).", "The learned potential PET-OMat, finite-difference Hessian to precondition DFT's relaxation (9 atoms): 8 s on 4 vCPUs (AMD EPYC).", "VASP, vdW-DF2 relaxation (9 atoms, 48 k-points, 3 steps): 3.8 min on 16 vCPUs (AMD EPYC).", "VASP, vdW-DF2 single point with band energies, 2 runs (9 atoms, 100 k-points): 51 s (bands at 27 k-points) and 67 s (bands at 106 k-points) on 16 vCPUs.", "Together these used 2.0 vCPU-hours."]}}